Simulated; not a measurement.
{"series": "Permittivity and gap: perovskite SrTiO₃ with 1 M for Ti in 4 formula units, as a (001) film clamped to the lattice of LaNiO₃", "what_changes": "M", "about": "These values are gathered from the members' own records, and the series may have further members that aren't given here. A pair of members is compared in the methods that have both. The methods disagree on it if two put it in opposite orders, each by more than any stated margin, and it's otherwise too close to tell if one is within that margin. Signs are counted likewise. A percentage is null where the mean size is within the margin. Agreement between methods doesn't show that they're right.", "quantities": [{"quantity": "1000 over the static permittivity normal to the film", "methods_and_checks": ["DFT in VASP at 0 K, in small ordered cells, from structures that the learned potential PET-MAD proposed. Each functional has its own relaxations. A ferroelectric cell's permittivity is that of one frozen domain. So a dopant or strain that makes it more polar can lower it here, and yet raise it at room temperature, by bringing the Curie point nearer. No such permittivity has a check against measurements. Of the checks against measurements that bear on such cells, r²SCAN+rVV10 passed 2 and missed 4, as the members' records say. It missed the check of changes with doping and alloying. A doped cell is one arrangement in one shape of cell, either of which can decide the sign of a change. Undoped SrTiO₃ is slightly ferroelectric here in r²SCAN+rVV10 and PBEsol, but not in the LDA, so a change that undoes this can raise its permittivity. The real crystal isn't polar even when cold, because of its ions' quantum motion, which is left out here."], "members": [{"member": "Hf", "note": "By formal charges, its ions' shifts give a polarisation in µC/cm² of 14.5 in r²SCAN+rVV10, 15.5 in PBEsol and 13.9 in the LDA. Its own record lists a doubt.", "r²SCAN+rVV10": 25.0, "PBEsol": 23.7, "LDA": 25.3}, {"member": "Zr", "note": "By formal charges, its ions' shifts give a polarisation in µC/cm² of 15.9 in r²SCAN+rVV10, 16.8 in PBEsol and 15 in the LDA. Its own record lists a doubt.", "r²SCAN+rVV10": 24.2, "PBEsol": 22.5, "LDA": 24.9}], "agreement": {"margin": 0.4, "all methods": {"on_each_member's_sign": {"agree": 2, "disagree": 0}, "on_each_pair's_order": {"agree": 0, "disagree": 0, "too_close_to_tell": 1}}, "PBEsol against r²SCAN+rVV10": {"on_each_member's_sign": {"agree": 2, "disagree": 0}, "on_each_pair's_order": {"agree": 1, "disagree": 0}, "mean_difference": -1.5, "mean_absolute_difference_as_percent_of_the_mean_size": 6.1, "mean_absolute_difference_in_changes_between_members_as_percent_of_their_mean_size": 50.0}, "LDA against r²SCAN+rVV10": {"on_each_member's_sign": {"agree": 2, "disagree": 0}, "on_each_pair's_order": {"agree": 0, "disagree": 0, "too_close_to_tell": 1}, "mean_difference": 0.5, "mean_absolute_difference_as_percent_of_the_mean_size": 2.0, "mean_absolute_difference_in_changes_between_members_as_percent_of_their_mean_size": 50.0}}}, {"quantity": "1000 over the mean static permittivity", "methods_and_checks": ["DFT in VASP at 0 K, in small ordered cells, from structures that the learned potential PET-MAD proposed. Each functional has its own relaxations. A ferroelectric cell's permittivity is that of one frozen domain. So a dopant or strain that makes it more polar can lower it here, and yet raise it at room temperature, by bringing the Curie point nearer. No such permittivity has a check against measurements. Of the checks against measurements that bear on such cells, r²SCAN+rVV10 passed 2 and missed 4, as the members' records say. It missed the check of changes with doping and alloying. A doped cell is one arrangement in one shape of cell, either of which can decide the sign of a change. Undoped SrTiO₃ is slightly ferroelectric here in r²SCAN+rVV10 and PBEsol, but not in the LDA, so a change that undoes this can raise its permittivity. The real crystal isn't polar even when cold, because of its ions' quantum motion, which is left out here."], "members": [{"member": "Hf", "note": "By formal charges, its ions' shifts give a polarisation in µC/cm² of 14.5 in r²SCAN+rVV10, 15.5 in PBEsol and 13.9 in the LDA. Its own record lists a doubt.", "r²SCAN+rVV10": 20.7, "PBEsol": 18.9, "LDA": 22.0}, {"member": "Zr", "note": "By formal charges, its ions' shifts give a polarisation in µC/cm² of 15.9 in r²SCAN+rVV10, 16.8 in PBEsol and 15 in the LDA. Its own record lists a doubt.", "r²SCAN+rVV10": 20.3, "PBEsol": 18.5, "LDA": 21.7}], "agreement": {"margin": 0.4, "all methods": {"on_each_member's_sign": {"agree": 2, "disagree": 0}, "on_each_pair's_order": {"agree": 0, "disagree": 0, "too_close_to_tell": 1}}, "PBEsol against r²SCAN+rVV10": {"on_each_member's_sign": {"agree": 2, "disagree": 0}, "on_each_pair's_order": {"agree": 0, "disagree": 0, "too_close_to_tell": 1}, "mean_difference": -1.8, "mean_absolute_difference_as_percent_of_the_mean_size": 8.8, "mean_absolute_difference_in_changes_between_members_as_percent_of_their_mean_size": null}, "LDA against r²SCAN+rVV10": {"on_each_member's_sign": {"agree": 2, "disagree": 0}, "on_each_pair's_order": {"agree": 0, "disagree": 0, "too_close_to_tell": 1}, "mean_difference": 1.35, "mean_absolute_difference_as_percent_of_the_mean_size": 6.6, "mean_absolute_difference_in_changes_between_members_as_percent_of_their_mean_size": null}}}, {"quantity": "the permittivity between fields of ±1 MV/cm normal to the film", "methods_and_checks": ["DFT in VASP at 0 K, in small ordered cells, from structures that the learned potential PET-MAD proposed. Each functional has its own relaxations. Of the checks against measurements that bear on such cells, r²SCAN+rVV10 passed none and missed 1, as the members' records say. A doped cell is one arrangement in one shape of cell, either of which can decide the sign of a change."], "members": [{"member": "Hf", "note": "Its own record lists a doubt.", "r²SCAN+rVV10": 39.9, "PBEsol": 42.0, "LDA": 39.6}, {"member": "Zr", "note": "Its own record lists a doubt.", "r²SCAN+rVV10": 41.6, "PBEsol": 44.5, "LDA": 40.3}], "agreement": {"margin": 1.2, "all methods": {"on_each_member's_sign": {"agree": 2, "disagree": 0}, "on_each_pair's_order": {"agree": 0, "disagree": 0, "too_close_to_tell": 1}}, "PBEsol against r²SCAN+rVV10": {"on_each_member's_sign": {"agree": 2, "disagree": 0}, "on_each_pair's_order": {"agree": 1, "disagree": 0}, "mean_difference": 2.5, "mean_absolute_difference_as_percent_of_the_mean_size": 6.1, "mean_absolute_difference_in_changes_between_members_as_percent_of_their_mean_size": 47.1}, "LDA against r²SCAN+rVV10": {"on_each_member's_sign": {"agree": 2, "disagree": 0}, "on_each_pair's_order": {"agree": 0, "disagree": 0, "too_close_to_tell": 1}, "mean_difference": -0.8, "mean_absolute_difference_as_percent_of_the_mean_size": 2.0, "mean_absolute_difference_in_changes_between_members_as_percent_of_their_mean_size": 58.8}}}, {"quantity": "the gap, in eV", "methods_and_checks": ["DFT in VASP at 0 K, in small ordered cells, from structures that the learned potential PET-MAD proposed. Each functional has its own relaxations, but for the hybrids and any G₀W₀, which are on the r²SCAN+rVV10 structures. Of the checks against measurements that bear on such cells, HSE06 passed 1 and missed none, as the members' records say. A doped cell is one arrangement in one shape of cell, either of which can decide the sign of a change."], "members": [{"member": "Hf", "note": "Its own record lists a doubt.", "r²SCAN+rVV10": 2.67, "PBEsol": 2.26, "LDA": 2.21, "HSE06": 3.83, "dielectric-dependent hybrid": 3.93}, {"member": "Zr", "note": "Its own record lists a doubt.", "r²SCAN+rVV10": 2.68, "PBEsol": 2.29, "LDA": 2.24, "HSE06": 3.84, "dielectric-dependent hybrid": 3.92}], "agreement": {"margin": 0.02, "all methods": {"on_each_member's_sign": {"agree": 2, "disagree": 0}, "on_each_pair's_order": {"agree": 0, "disagree": 0, "too_close_to_tell": 1}}, "PBEsol against r²SCAN+rVV10": {"on_each_member's_sign": {"agree": 2, "disagree": 0}, "on_each_pair's_order": {"agree": 0, "disagree": 0, "too_close_to_tell": 1}, "mean_difference": -0.4, "mean_absolute_difference_as_percent_of_the_mean_size": 15.0, "mean_absolute_difference_in_changes_between_members_as_percent_of_their_mean_size": null}, "LDA against r²SCAN+rVV10": {"on_each_member's_sign": {"agree": 2, "disagree": 0}, "on_each_pair's_order": {"agree": 0, "disagree": 0, "too_close_to_tell": 1}, "mean_difference": -0.45, "mean_absolute_difference_as_percent_of_the_mean_size": 16.8, "mean_absolute_difference_in_changes_between_members_as_percent_of_their_mean_size": null}, "HSE06 against r²SCAN+rVV10": {"on_each_member's_sign": {"agree": 2, "disagree": 0}, "on_each_pair's_order": {"agree": 0, "disagree": 0, "too_close_to_tell": 1}, "mean_difference": 1.16, "mean_absolute_difference_as_percent_of_the_mean_size": 43.4, "mean_absolute_difference_in_changes_between_members_as_percent_of_their_mean_size": null}, "dielectric-dependent hybrid against r²SCAN+rVV10": {"on_each_member's_sign": {"agree": 2, "disagree": 0}, "on_each_pair's_order": {"agree": 0, "disagree": 0, "too_close_to_tell": 1}, "mean_difference": 1.25, "mean_absolute_difference_as_percent_of_the_mean_size": 46.7, "mean_absolute_difference_in_changes_between_members_as_percent_of_their_mean_size": null}}}]}